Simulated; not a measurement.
{"material": "β-Al₀.₇₅Ga₁.₂₅O₃/β-Al₁.₅In₀.₂₅Ga₀.₂₅O₃ on β-Al₁.₅In₀.₂₅Ga₀.₂₅O₃(001)", "family": "junctions of β-Ga₂O₃'s alloys", "design": {"substrate": "beta-Al1.5In0.25Ga0.25O3", "face": "001", "first": "beta-Al0.75Ga1.25O3", "second": "beta-Al1.5In0.25Ga0.25O3"}, "junction": "β-Al₀.₇₅Ga₁.₂₅O₃/β-Al₁.₅In₀.₂₅Ga₀.₂₅O₃ on β-Al₁.₅In₀.₂₅Ga₀.₂₅O₃(001)", "structure": "β-gallia", "substrate": "β-Al₁.₅In₀.₂₅Ga₀.₂₅O₃", "face": "(001)", "method": {"program": "dft", "version": "0.2.0 for most permittivities and relaxations of superlattices", "settings": "PAW at 520 eV. Each layer is relaxed in r²SCAN as a strained bulk crystal. Its band edges are those of a dielectric-dependent hybrid, which is PBE0 with its share of exact exchange set once to the inverse of the layer's electronic permittivity in r²SCAN. r²SCAN adds the shifts from a finer k-mesh and from spin–orbit coupling. The potentials at the atoms of an r²SCAN superlattice line up the two layers, whose middles are held while the interfaces relax, and the barriers are the mean of its two interfaces'."}, "check_against_measurements": {"summary": "The barrier for electrons was compared with 10 measured junctions of β-(Al,Ga)₂O₃ on β-Ga₂O₃ (Bhuiyan et al., 2020, 2021 and 2023; Wakabayashi et al., 2018), each a valence offset from photoemission plus measured gaps, with up to 52% Al, which was rounded to eighths. Its mean error was 0.07 eV in a value and 0.12 eV in a change between two junctions, but nine of the ten come from one laboratory and are uncertain by 0.15 to 0.2 eV, and four are on (100), which isn't offered here since its calculated value depends by up to 0.2 eV on where the alloy's cell is cut. The barrier for holes, on which the type of alignment rests, failed its check, and the face's effect, alloys with In or more Al, other substrates and the gaps are unchecked.", "properties": {"barrier for electrons": {"bar": "met", "least_change_taken_as_resolved": "0.2 eV"}}, "failed": {"barrier for holes": "an error in a change of 0.133 eV, against a bar of 0.06 and 0.125 for predicting no change"}}, "warnings": "An alloy is one small ordered cell, the interfaces are undoped, and the atoms don't vibrate. Whether a layer could be grown, or would relax its strain, separate or take another structure, is untested.", "definitions": "The barrier for electrons is the second layer's conduction edge less the first's, and that for holes is the first's valence edge less the second's. Of the four methods, the last is the result, and the only one that the check against measurements speaks of. The substrate only sets the lattice in the plane. Strain is positive under tension, against a lattice that in an alloy is interpolated linearly between calculated ones.", "barriers_from_the_first_layer_into_the_second_eV": {"r²SCAN": {"electrons": 0.211, "holes": 0.008}, "HSE06": {"electrons": 0.146, "holes": 0.028}, "dielectric-dependent hybrid": {"electrons": 0.22, "holes": 0.186}, "that hybrid with spin–orbit coupling": {"electrons": 0.221, "holes": 0.186}}, "calculated_alignment": "straddling (type I)", "layers": [{"material": "β-Al₀.₇₅Ga₁.₂₅O₃", "is_an_ordered_model_of_an_alloy": true, "strains_along_the_cell_vectors_in_the_plane_percent": [0.12, -0.07], "principal_strains_in_the_plane_percent": [-0.07, 0.12], "strain_along_the_growth_percent": -0.15, "mean_bonds_A": {"Al–O": 1.935, "Ga–O": 1.987, "Ga–O in tetrahedra": 1.843}, "electronic_permittivity_r2scan": 3.45, "share_of_exact_exchange": 0.29, "orbitals_of_the_edges_r2scan": {"valence": {"O 2p": 0.98, "Ga 4p": 0.008}, "conduction": {"O 2s": 0.308, "O 2p": 0.052, "Al 3s": 0.131, "Ga 4s": 0.496, "Ga 4p": 0.011}}, "gap_eV": {"r²SCAN": 3.654, "HSE06": 4.788, "dielectric-dependent hybrid": 5.934, "that hybrid with spin–orbit coupling": 5.934}, "structure_before_relaxing_A": {"symbols": ["O", "O", "O", "O", "O", "O", "O", "O", "O", "O", "O", "O", "Al", "Al", "Al", "Ga", "Ga", "Ga", "Ga", "Ga"], "cell": [[12.101, 0.0, 0.0], [0.0, 2.989, 0.0], [-1.378192, 0.0, 5.569016]], "positions": [[1.845064, 0.0, 0.612592], [7.895564, 1.4945, 0.612592], [5.647901, 0.0, 1.431237], [11.698401, 1.4945, 1.431237], [9.405257, 0.0, 2.43366], [3.354757, 1.4945, 2.43366], [1.317551, 0.0, 3.135356], [7.368051, 1.4945, 3.135356], [5.074907, 0.0, 4.137779], [-0.975593, 1.4945, 4.137779], [8.877744, 0.0, 4.956425], [2.827244, 1.4945, 4.956425], [7.553908, 0.0, 1.748671], [1.503408, 1.4945, 1.748671], [3.1689, 0.0, 3.820345], [9.2194, 1.4945, 3.820345], [10.729381, 0.0, 1.141648], [4.678881, 1.4945, 1.141648], [-0.006573, 0.0, 4.427368], [6.043927, 1.4945, 4.427368]]}, "structure_after_relaxing_A": {"symbols": ["O", "O", "O", "O", "O", "O", "O", "O", "O", "O", "O", "O", "Al", "Al", "Al", "Ga", "Ga", "Ga", "Ga", "Ga"], "cell": [[12.101, 0.0, 0.0], [0.0, 2.989, 0.0], [-1.407002, 0.0, 5.561412]], "positions": [[1.837602, -0.0, 0.669811], [7.830836, 1.4945, 0.633298], [5.677397, 0.0, 1.426629], [11.774814, 1.4945, 1.457542], [9.347123, -0.0, 2.39199], [3.317728, 1.4945, 2.436475], [1.351643, 0.0, 3.126718], [7.326657, 1.4945, 3.090257], [4.979702, -0.0, 4.110207], [-0.989527, 1.4945, 4.135623], [8.841679, -0.0, 4.967874], [2.817851, 1.4945, 4.903052], [7.51268, -0.0, 1.741098], [1.510898, 1.4945, 1.779873], [3.158648, 0.0, 3.789921], [9.204998, 1.4945, 3.80309], [10.750807, 0.0, 1.165262], [4.65805, 1.4945, 1.124757], [0.027541, 0.0, 4.447299], [6.002858, 1.4945, 4.413346]]}}, {"material": "β-Al₁.₅In₀.₂₅Ga₀.₂₅O₃", "is_an_ordered_model_of_an_alloy": true, "strains_along_the_cell_vectors_in_the_plane_percent": [0.0, 0.0], "principal_strains_in_the_plane_percent": [0.0, 0.0], "strain_along_the_growth_percent": 0.29, "mean_bonds_A": {"In–O": 2.129, "Al–O": 1.949, "Al–O in tetrahedra": 1.779, "Ga–O in tetrahedra": 1.825}, "electronic_permittivity_r2scan": 3.21, "share_of_exact_exchange": 0.312, "orbitals_of_the_edges_r2scan": {"valence": {"O 2p": 0.978, "Al 3p": 0.013}, "conduction": {"O 2s": 0.276, "O 2p": 0.119, "In 5s": 0.22, "Al 3s": 0.196, "Al 3p": 0.02, "Ga 4s": 0.158, "Ga 4p": 0.006}}, "gap_eV": {"r²SCAN": 3.873, "HSE06": 4.961, "dielectric-dependent hybrid": 6.34, "that hybrid with spin–orbit coupling": 6.341}, "structure_before_relaxing_A": {"symbols": ["O", "O", "O", "O", "O", "O", "O", "O", "O", "O", "O", "O", "In", "Al", "Al", "Al", "Al", "Al", "Al", "Ga"], "cell": [[12.101, 0.0, 0.0], [0.0, 2.989, 0.0], [-1.335365, 0.0, 5.560914]], "positions": [[1.849775, 0.0, 0.611701], [7.900275, 1.4945, 0.611701], [5.658907, 0.0, 1.429155], [11.709407, 1.4945, 1.429155], [9.423972, 0.0, 2.430119], [3.373472, 1.4945, 2.430119], [1.341662, 0.0, 3.130794], [7.392162, 1.4945, 3.130794], [5.106728, 0.0, 4.131759], [-0.943772, 1.4945, 4.131759], [8.91586, 0.0, 4.949213], [2.86536, 1.4945, 4.949213], [7.567355, 0.0, 1.746127], [1.516855, 1.4945, 1.746127], [3.198279, 0.0, 3.814787], [9.248779, 1.4945, 3.814787], [10.73816, 0.0, 1.139987], [4.68766, 1.4945, 1.139987], [0.027475, 0.0, 4.420926], [6.077975, 1.4945, 4.420926]]}, "structure_after_relaxing_A": {"symbols": ["O", "O", "O", "O", "O", "O", "O", "O", "O", "O", "O", "O", "In", "Al", "Al", "Al", "Al", "Al", "Al", "Ga"], "cell": [[12.101, 0.0, 0.0], [0.0, 2.989, 0.0], [-1.314261, 0.0, 5.577168]], "positions": [[1.792854, -0.0, 0.624003], [7.976914, 1.4945, 0.45663], [5.424506, -0.0, 1.309339], [11.752637, 1.4945, 1.470615], [9.622158, -0.0, 2.54175], [3.289901, 1.4945, 2.373172], [1.326053, 0.0, 3.155406], [7.511254, 1.4945, 3.326139], [4.991334, 0.0, 4.024933], [-0.821922, 1.4945, 4.210424], [9.1577, 0.0, 5.055268], [2.860533, 1.4945, 4.886291], [7.533451, -0.0, 1.794691], [1.474768, 1.4945, 1.765177], [3.13531, 0.0, 3.745907], [9.426381, 1.4945, 3.930746], [10.841709, -0.0, 1.210328], [4.51138, 1.4945, 1.043922], [0.07608, -0.0, 4.471648], [5.984391, 1.4945, 4.375289]]}}], "superlattice": {"thicknesses_A": {"β-Al₀.₇₅Ga₁.₂₅O₃": 13.9, "β-Al₁.₅In₀.₂₅Ga₀.₂₅O₃": 13.9}, "atoms_held": [1, 4, 7, 10, 13, 16, 19, 21, 23, 25, 26, 28, 31, 34, 37, 39, 41, 44, 46, 48, 51, 53, 54, 56, 58, 60, 63, 66, 69, 72, 75, 78, 80, 82, 85, 88, 91, 93, 95, 98], "structure_before_relaxing_A": {"symbols": ["O", "O", "O", "O", "O", "O", "O", "O", "O", "O", "O", "O", "O", "O", "O", "O", "O", "O", "O", "O", "O", "O", "O", "O", "O", "O", "O", "O", "O", "O", "Al", "Al", "Al", "Al", "Al", "Al", "Al", "Al", "Ga", "Ga", "Ga", "Ga", "Ga", "Ga", "Ga", "Ga", "Ga", "Ga", "Ga", "Ga", "O", "O", "O", "O", "O", "O", "O", "O", "O", "O", "O", "O", "O", "O", "O", "O", "O", "O", "O", "O", "O", "O", "O", "O", "O", "O", "O", "O", "O", "O", "In", "In", "Al", "Al", "Al", "Al", "Al", "Al", "Al", "Al", "Al", "Al", "Al", "Al", "Al", "Al", "Al", "Ga", "Ga", "Ga"], "cell": [[12.101, 0.0, 0.0], [0.0, 2.989, 0.0], [5.297843, 0.0, 27.84645]], "positions": [[1.837602, 0.0, 0.669811], [12.5316, 0.0, 6.231223], [11.124598, 0.0, 11.792635], [7.830836, 1.4945, 0.633298], [6.423834, 1.4945, 6.19471], [5.016832, 1.4945, 11.756122], [5.677397, 0.0, 1.426629], [4.270395, 0.0, 6.988041], [2.863393, 0.0, 12.549453], [11.774814, 1.4945, 1.457542], [10.367812, 1.4945, 7.018954], [8.96081, 1.4945, 12.580366], [9.347123, 0.0, 2.39199], [7.940121, 0.0, 7.953402], [6.533119, 0.0, 13.514814], [3.317728, 1.4945, 2.436475], [1.910726, 1.4945, 7.997887], [12.604724, 1.4945, 13.559299], [1.351643, 0.0, 3.126718], [12.045641, 0.0, 8.68813], [7.326657, 1.4945, 3.090257], [5.919655, 1.4945, 8.651669], [4.979702, 0.0, 4.110207], [3.5727, 0.0, 9.671619], [11.111473, 1.4945, 4.135623], [9.704471, 1.4945, 9.697035], [8.841679, 0.0, 4.967874], [7.434677, 0.0, 10.529286], [2.817851, 1.4945, 4.903052], [13.511849, 1.4945, 10.464464], [7.51268, 0.0, 1.741098], [6.105678, 0.0, 7.30251], [4.698676, 0.0, 12.863922], [1.510898, 1.4945, 1.779873], [12.204896, 1.4945, 7.341285], [10.797894, 1.4945, 12.902697], [3.158648, 0.0, 3.789921], [13.852646, 0.0, 9.351333], [9.204998, 1.4945, 3.80309], [7.797996, 1.4945, 9.364502], [10.750807, 0.0, 1.165262], [9.343805, 0.0, 6.726674], [7.936803, 0.0, 12.288086], [4.65805, 1.4945, 1.124757], [3.251048, 1.4945, 6.686169], [13.945046, 1.4945, 12.247581], [12.128541, 0.0, 4.447299], [10.721539, 0.0, 10.008711], [6.002858, 1.4945, 4.413346], [4.595856, 1.4945, 9.974758], [9.719218, 0.0, 17.316117], [8.404957, 0.0, 22.893285], [3.802278, 1.4945, 17.148744], [14.589017, 1.4945, 22.725912], [13.35087, 0.0, 18.001453], [12.036609, 0.0, 23.578621], [7.578001, 1.4945, 18.162729], [6.26374, 1.4945, 23.739897], [5.447522, 0.0, 19.233864], [16.234261, 0.0, 24.811032], [11.216265, 1.4945, 19.065286], [9.902004, 1.4945, 24.642454], [10.566678, 0.0, 14.270352], [9.252417, 0.0, 19.84752], [7.938156, 0.0, 25.424688], [4.650879, 1.4945, 14.441085], [15.437618, 1.4945, 20.018253], [14.123357, 1.4945, 25.595421], [14.231959, 0.0, 15.139879], [12.917698, 0.0, 20.717047], [11.603437, 0.0, 26.294215], [8.418703, 1.4945, 15.32537], [7.104442, 1.4945, 20.902538], [5.790181, 1.4945, 26.479706], [6.297325, 0.0, 16.170214], [4.983064, 0.0, 21.747382], [15.769803, 0.0, 27.32455], [12.101158, 1.4945, 16.001237], [10.786897, 1.4945, 21.578405], [9.472636, 1.4945, 27.155573], [15.459815, 0.0, 18.486805], [14.145554, 0.0, 24.063973], [9.401132, 1.4945, 18.457291], [8.086871, 1.4945, 24.034459], [12.375935, 0.0, 14.860853], [11.061674, 0.0, 20.438021], [9.747413, 0.0, 26.015189], [6.566006, 1.4945, 15.045692], [5.251745, 1.4945, 20.62286], [16.038484, 1.4945, 26.200028], [6.667073, 0.0, 17.902442], [5.352812, 0.0, 23.47961], [12.437744, 1.4945, 17.736036], [11.123483, 1.4945, 23.313204], [9.316705, 0.0, 15.586594], [8.002444, 0.0, 21.163762], [6.688183, 0.0, 26.74093], [3.124016, 1.4945, 15.490235], [13.910755, 1.4945, 21.067403], [12.596494, 1.4945, 26.644571]]}, "structure_after_relaxing_A": {"symbols": ["O", "O", "O", "O", "O", "O", "O", "O", "O", "O", "O", "O", "O", "O", "O", "O", "O", "O", "O", "O", "O", "O", "O", "O", "O", "O", "O", "O", "O", "O", "Al", "Al", "Al", "Al", "Al", "Al", "Al", "Al", "Ga", "Ga", "Ga", "Ga", "Ga", "Ga", "Ga", "Ga", "Ga", "Ga", "Ga", "Ga", "O", "O", "O", "O", "O", "O", "O", "O", "O", "O", "O", "O", "O", "O", "O", "O", "O", "O", "O", "O", "O", "O", "O", "O", "O", "O", "O", "O", "O", "O", "In", "In", "Al", "Al", "Al", "Al", "Al", "Al", "Al", "Al", "Al", "Al", "Al", "Al", "Al", "Al", "Al", "Ga", "Ga", "Ga"], "cell": [[12.101, 0.0, 0.0], [0.0, 2.989, 0.0], [5.297843, 0.0, 27.84645]], "positions": [[1.806605, 0.0, 0.612894], [12.5316, 0.0, 6.231223], [11.109026, 0.0, 11.809362], [7.81855, 1.4945, 0.662856], [6.423834, 1.4945, 6.19471], [5.068207, 1.4945, 11.775997], [5.672799, 0.0, 1.397836], [4.270395, 0.0, 6.988041], [2.911317, 0.0, 12.582285], [11.77267, 1.4945, 1.503384], [10.367812, 1.4945, 7.018954], [8.954709, 1.4945, 12.571306], [9.344576, 0.0, 2.392203], [7.940121, 0.0, 7.953402], [6.595495, 0.0, 13.614034], [3.311128, 1.4945, 2.412353], [1.910726, 1.4945, 7.997887], [12.591834, 1.4945, 13.556507], [1.355211, 0.0, 3.120996], [12.045641, 0.0, 8.68813], [7.324004, 1.4945, 3.097914], [5.919655, 1.4945, 8.651669], [4.979152, 0.0, 4.09537], [3.5727, 0.0, 9.671619], [11.108677, 1.4945, 4.150835], [9.704471, 1.4945, 9.697035], [8.841679, 0.0, 4.967874], [7.432555, 0.0, 10.536146], [2.817851, 1.4945, 4.903052], [13.527677, 1.4945, 10.480255], [7.504624, 0.0, 1.772265], [6.105678, 0.0, 7.30251], [4.779002, 0.0, 12.905948], [1.508622, 1.4945, 1.749022], [12.204896, 1.4945, 7.341285], [10.778004, 1.4945, 12.921], [3.149607, 0.0, 3.784039], [13.852646, 0.0, 9.351333], [9.213906, 1.4945, 3.807829], [7.797996, 1.4945, 9.364502], [10.764379, 0.0, 1.174084], [9.343805, 0.0, 6.726674], [7.929486, 0.0, 12.303103], [4.644617, 1.4945, 1.100209], [3.251048, 1.4945, 6.686169], [13.968301, 1.4945, 12.266872], [12.128541, 0.0, 4.447299], [10.719083, 0.0, 10.021529], [6.002858, 1.4945, 4.413346], [4.602915, 1.4945, 9.992612], [9.687641, 0.0, 17.299065], [8.404957, 0.0, 22.893285], [3.822207, 1.4945, 17.131098], [14.589017, 1.4945, 22.725912], [13.35087, 0.0, 18.001453], [12.027391, 0.0, 23.574021], [7.578001, 1.4945, 18.162729], [6.264803, 1.4945, 23.75212], [5.447522, 0.0, 19.233864], [16.222389, 0.0, 24.787298], [11.216265, 1.4945, 19.065286], [9.915869, 1.4945, 24.651791], [10.589114, 0.0, 14.296814], [9.252417, 0.0, 19.84752], [7.956343, 0.0, 25.435474], [4.635595, 1.4945, 14.259772], [15.437618, 1.4945, 20.018253], [14.106579, 1.4945, 25.613483], [14.254468, 0.0, 15.197682], [12.917698, 0.0, 20.717047], [11.656862, 0.0, 26.329122], [8.365225, 1.4945, 15.267882], [7.104442, 1.4945, 20.902538], [5.778365, 1.4945, 26.480484], [6.251053, 0.0, 16.148355], [4.983064, 0.0, 21.747382], [15.709591, 0.0, 27.23497], [12.094803, 1.4945, 16.030491], [10.786897, 1.4945, 21.578405], [9.524542, 1.4945, 27.153783], [15.459815, 0.0, 18.486805], [14.111744, 0.0, 24.071251], [9.401132, 1.4945, 18.457291], [8.094229, 1.4945, 24.043221], [12.410577, 0.0, 14.919079], [11.061674, 0.0, 20.438021], [9.794236, 0.0, 26.021418], [6.480356, 1.4945, 15.007714], [5.251745, 1.4945, 20.62286], [16.031079, 1.4945, 26.139814], [6.657874, 0.0, 17.888414], [5.352812, 0.0, 23.47961], [12.448809, 1.4945, 17.748903], [11.123483, 1.4945, 23.313204], [9.281992, 0.0, 15.56558], [8.002444, 0.0, 21.163762], [6.692363, 0.0, 26.737133], [3.190374, 1.4945, 15.433371], [13.910755, 1.4945, 21.067403], [12.635729, 1.4945, 26.763519]]}}, "run_times": ["r²SCAN relaxation of a strained layer in the DFT code, 2 runs (20 atoms): 25 to 160 s each on 16 vCPUs (AMD EPYC, Intel Xeon).", "r²SCAN bands and permittivity of a strained layer in the DFT code, 2 runs (20 atoms): 66 to 146 s each on 16 vCPUs (AMD EPYC, Intel Xeon).", "r²SCAN, HSE06, dielectric-dependent hybrid and spin–orbit levels of a strained layer in the DFT code, 2 runs (20 atoms): 78 to 138 s each on 16 vCPUs (AMD EPYC).", "r²SCAN relaxation of the superlattice (100 atoms): 96 s on 16 vCPUs (AMD EPYC)."]}